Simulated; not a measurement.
{"formula": "Au4In2Bi3", "space_group": "C2/m", "property": "relaxed structure and formation energy", "method": {"name": "r²SCAN+rVV10", "program": "dft"}, "notes": ["The values with spin–orbit coupling rest on a further run, with no atom moved. All the others leave it out.", "The hull is built from a list of measured and predicted phases of these elements, in the same method. Most of those were relaxed by a learned potential and then loosely by DFT, which in a few left the potential's cell as it was.", "In our tests the cohesive energies of 22 transition metals missed by 0.4 eV per atom on average, and a compound carries its elements' errors in proportion.", "Without spin–orbit coupling, which lowers free atoms of Tl, Pb, Bi and Po, the cohesive energy is too high.", "The states at the Fermi level are averaged over about 0.1 eV.", "A label such as Au1 counts that element's sites, in the structure's order.", "The formation energy is relative to fcc Au, fcc In and rhombohedral Bi.", "Our list of phases has no other structure of this formula, so none was compared."], "structure": {"cell": {"a": 11.798, "b": 4.211, "c": 9.455, "beta": 109.85}, "sites": [["Au", "4i", 0.1156, 0, 0.6074], ["Au", "4i", 0.316, 0, 0.8744], ["In", "4i", 0.3533, 0, 0.1778], ["Bi", "2a", 0, 0, 0], ["Bi", "4i", 0.3798, 0, 0.6003]], "relaxed_in": "r²SCAN+rVV10", "before_relaxation": {"source": "a calculated one from the Alexandria database", "space_group": "C2/m", "cell": {"a": 11.484, "b": 4.319, "c": 9.723, "beta": 107.68}, "sites": [["Au", "4i", 0.1062, 0, 0.6193], ["Au", "4i", 0.3189, 0, 0.8676], ["In", "4i", 0.3545, 0, 0.1708], ["Bi", "2a", 0, 0, 0], ["Bi", "4i", 0.3748, 0, 0.5879]]}}, "values": {"formation_energy_eV_per_atom": -0.023, "energy_above_hull_meV_per_atom": 101, "cohesive_energy_eV_per_atom": 3.15, "band_gap_eV": 0.0, "states_at_fermi_level_per_eV_per_atom": 0.42, "unenhanced_sommerfeld_coefficient_mJ_per_K2_per_mol_of_atoms": 0.98, "density_g_per_cm3": 12.36, "volume_Å3_per_atom": 24.54, "magnetic_order": "none", "formation_energy_with_spin_orbit_eV_per_atom": -0.017, "band_gap_with_spin_orbit_eV": 0.0, "states_at_fermi_level_with_spin_orbit_per_eV_per_atom": 0.42, "dimensions_of_bonding": 3, "is_polar": false, "nearest_neighbours_Å": {"Au–In": 2.75, "Au–Au": 2.79, "Au–Bi": 2.89}, "neighbours": {"Au1": "2 Au at 2.79 and 2.81 Å, 2 In at 2.86 Å and 5 Bi (2 at 2.89, 1 at 3.14 and 2 at 3.47 Å)", "Au2": "3 In (1 at 2.75 and 2 at 2.83 Å), 1 Au at 2.81 Å and 3 Bi (1 at 2.93 and 2 at 2.97 Å)", "In": "5 Au (1 at 2.75, 2 at 2.83 and 2 at 2.86 Å) and 3 Bi (1 at 3.14 and 2 at 3.50 Å)", "Bi1": "4 Au at 2.97 Å and 4 In at 3.50 Å", "Bi2": "6 Au at 2.89 to 3.47 Å and 1 In at 3.14 Å"}, "shortest_distances_of_other_pairs_Å": {"Bi–Bi": 3.67}, "lowest_mixture_of_other_formulas": [{"formula": "Au2InBi", "space_group": "Pmmn", "share_of_atoms": 0.889, "formation_energy_eV_per_atom": -0.14, "structure_is_by_analogy": true}, {"formula": "Bi", "share_of_atoms": 0.111}], "energy_above_that_mixture_meV_per_atom": 101}, "notes_on_the_results": {"notes": ["DFT reaches this structure both by itself and after a learned potential has taken the relaxation's first steps. No distortion of lower symmetry was looked for, except any that an order of spins or orbitals brings, so the crystal may be unstable against one.", "No lower state came from starting with parallel or opposed spins."], "on_the_method": {"known_error": "On compounds with a large volume per atom in our tests, it missed measured formation enthalpies by 0.06 eV per atom and volumes by 1.7% on average. Its competing phases and elements may have used any of our builds. Put on one zero, their energies agreed within 0.13 meV per atom in nine of ten, but about one magnetic run in fifty ended in another state."}}, "run_times": {"relaxation_and_ground_state": ["The learned potential PET-MAD, first guess at the structure, which DFT may not use (9 atoms): 32 s on 4 vCPUs (AMD EPYC).", "r²SCAN+rVV10 single point, 5 runs (9 atoms): from 15 s (160 k-points, light settings) to 23 s (36 k-points, spin-polarised) on 4 vCPUs (Intel Xeon), summing to 90 s.", "r²SCAN+rVV10 single point, 8 runs: from 5 s (9 atoms, 160 k-points, spin-polarised, light settings) to 35 s (18 atoms, 80 k-points, spin-polarised, light settings) on 16 vCPUs, summing to 2.2 min.", "r²SCAN+rVV10 relaxation, 5 runs (9 atoms): from 8 s (80 k-points, 5 steps) to 45 s (189 k-points, 9 steps) on 16 vCPUs, summing to 2.2 min.", "r²SCAN+rVV10 single point with band energies (9 atoms, 240 k-points, bands at 282 k-points): 24 s on 16 vCPUs (Intel Xeon).", "r²SCAN+rVV10 single point with density of states (9 atoms, 108 k-points, 864-point k-mesh for the density of states): 9 s on 16 vCPUs (AMD EPYC).", "r²SCAN+rVV10+SOC single point with density of states (9 atoms, 108 k-points, 864-point k-mesh for the density of states): 63 s on 16 vCPUs (Intel Xeon).", "Together these used 1.7 vCPU-hours."]}}